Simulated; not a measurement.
{"step": "CH3CH* → CH2CH* + H*", "face": "C54-TiSi₂(111)", "about": "Part of a network of reactions for the thermal atomic layer deposition of TiSi2 on itself. The slab was cut from the crystal at rev-vdW-DF2's lattice (a = 4.805, b = 8.267, c = 8.541 Å), and is 6.9 Å thick, with its lowest 42% of atoms held and Si outermost. In rev-vdW-DF2 it had the lowest surface energy of 26 endings of 9 low-index faces that aren't polar, each in its smallest cell, at chemical potentials midway between those of the film's equilibria with its two neighbouring solids. In rev-vdW-DF2's tests of this slab with Cl, CO and an adatom, a finer k-mesh than the energies' moved an energy of adsorption by up to 0.01 eV (1.1%), a wider cell (where the site was the same) by 0.006 eV (0.5%), and more held layers by 0.04 eV (3.5%), where the percentages are of those energies' mean size. The film is taken to be this form of the crystal, though it may grow in another, or be amorphous.", "method": "Plane-wave PAW DFT in our DFT code. rev-vdW-DF2 made the structures and vibrations, from starts that learned potentials proposed, and r²SCAN+rVV10, optB88-vdW and RPBE are single points on those structures. optB88-vdW is close kin to rev-vdW-DF2, so their agreement shows little, and RPBE has no dispersion, so it binds large fragments too weakly. A star marks what is adsorbed. Each fragment is alone in its cell on a clean face, where a film that grows is crowded and rough. Energies are electronic, with no zero-point energy unless they say so. The slab is Ti24Si48, with its lowest 30 atoms held, in a cell of 1.36 nm² by 22.5 Å, with a dipole correction. Its k-mesh is 2×2 shifted for structures and 3×3 for energies, which are extrapolated from a Gaussian smearing of 0.2 eV. Each energy had a search for lower electronic states. rev-vdW-DF2's also tested for a magnet, and the other methods have spin only where it found one. Wavenumbers are with the slab held still, so by the reduced mass the stretch of a bond to one of its atoms is too low, by up to about half where that atom is much the lighter. Reactants and products are each at their lowest found, and apart, from runs that aren't among those timed here. Atoms count as bonded within 1.22 times the sum of their covalent radii plus 0.1 Å, and hollows of different stacking aren't told apart.", "search": "The learned potential PET-MAD began 18 scans and 40 guesses with the bonds half made, and refined the lowest, which it also tried at 24 other places. Another learned potential climbed from 32 copies of the lowest tops. DFT tried 3 of the lowest paths, and a lower one may exist. Moves between sites and conformers are taken to be faster than the step. One calculator jumped between all these structures, which is the likely cause of any warning on its trajectory's energy.", "known_errors": ["Against 15 barriers of small molecules on Ru, Rh, Ir and NiAl, derived from measurements (three are those of functionals that match molecular beams, one of them RPBE), the mean absolute error was 0.41 eV (46% of the mean size) in rev-vdW-DF2, 0.50 (55%) in r²SCAN+rVV10, 0.35 (39%) in optB88-vdW and 0.16 (18%) in RPBE. On average rev-vdW-DF2 put the 7 from the gas 0.56 eV (77%) too low, the 5 splittings on the surface 0.29 eV (31%) too low and the 3 recombinations 0.28 eV (22%) too high. In rev-vdW-DF2, 29 differences between them of over 0.2 eV (0.87 on average) were 58% off, and 86% had the right sign. So rev-vdW-DF2 missed our pass mark (0.2 eV and 25%, with differences under 50% off and 85% right in sign). RPBE met it. Trends between faces are barely tested. No measured case had a halogen, a precursor or a large ligand, or was on Mo or a silicide.", "A random 162 steps were searched again on PET-MAD alone, about three times as hard and from another seed. In rev-vdW-DF2 its top was over 0.1 eV lower (about 14% of a typical barrier) in 24, and that much higher in 11. Only 10 of the lower ones were converged saddles that lead to the products, and those were at most 0.5 eV lower.", "As a test of the program alone, VASP made r²SCAN+rVV10 single points on the same structures for 1099 steps of smaller fragments without spin. Its barriers differed from our DFT code's by a mean 0.004 eV (0.6% of their mean size), and by at most 0.03."], "outcome": "The top is a saddle that was converged on DFT's forces, with a negative curvature along its mode. DFT relaxations from its two sides gave the structures before and after it. Those could stop at 0.05 eV/Å, so either may be a shelf and no true minimum.", "top_above_the_reactants_eV": {"rev-vdW-DF2": 0.63, "r²SCAN+rVV10": 0.61, "optB88-vdW": 0.67, "RPBE": 0.73, "range": "0.12 eV, 18% of their mean size (0.06 eV without RPBE)"}, "reaction_energy_eV": {"rev-vdW-DF2": 0.01, "r²SCAN+rVV10": -0.04, "optB88-vdW": 0.03, "RPBE": 0.16, "range": "0.20 eV, of values near zero (0.07 eV without RPBE)", "signs": "differ, but only by RPBE's"}, "rates": {"about": "By transition-state theory, at kT/h over the highest in free energy of the top and the two sides, with no tunnelling, diffusion or count of equivalent paths. Where two fragments meet, a constant is per site, and is to be multiplied by both coverages. The adsorbate's atoms vibrate harmonically on a rigid slab, with imaginary modes and those under 50 cm⁻¹ raised to that, which understates the entropy of what is loosely bound.", "°C": [200, 300, 400], "forward": {"rev-vdW-DF2_zero_point_change_to_the_top_eV": -0.14, "rev-vdW-DF2_prefactor_over_the_top_at_300_°C_per_s": "4.6e+12", "log10_rate_constant_per_s": {"rev-vdW-DF2": [7.4, 8.3, 9.0], "r²SCAN+rVV10": [7.5, 8.5, 9.1], "optB88-vdW": [7.0, 8.0, 8.7], "RPBE": [6.3, 7.5, 8.3], "range": [1.2, 1.0, 0.8], "range_without_RPBE": [0.5, 0.5, 0.4]}}, "backward": {"rev-vdW-DF2_zero_point_change_to_the_top_eV": -0.01, "rev-vdW-DF2_prefactor_over_the_top_at_300_°C_per_s": "1.5e+13", "log10_rate_constant_per_s": {"rev-vdW-DF2": [6.7, 7.9, 8.7], "r²SCAN+rVV10": [6.3, 7.5, 8.4], "optB88-vdW": [6.5, 7.7, 8.5], "RPBE": [7.3, 8.3, 9.1], "range": [1.0, 0.8, 0.7], "range_without_RPBE": [0.4, 0.4, 0.3]}}}, "in_rev-vdW-DF2": {"apart": {"CH3CH*": "C to 2 Si and 1 Ti; H to 1 Ti", "CH2CH*": "C to 1 Si and 1 Ti (×2)", "H*": "H to 1 Si and 1 Ti"}, "along_the_path": {"before": {"eV_against_the_top_on_the_structures_mesh": -0.41, "parting_C3–H6_Å": 1.16, "bonded": "C to 1 Si and 1 Ti; C to 1 Ti; H to 1 Ti"}, "top": {"eV_against_the_top_on_the_structures_mesh": 0.0, "parting_C3–H6_Å": 1.75, "bonded": "C to 1 Si and 1 Ti; C to 1 Ti; H to 1 Si and 1 Ti"}, "after": {"eV_against_the_top_on_the_structures_mesh": -0.12, "parting_C3–H6_Å": 2.53, "bonded": "C to 1 Si and 1 Ti; C to 1 Ti; H to 1 Si and 2 Ti"}}, "at_the_top": {"bonds_to_the_slab_Å": {"C1–Si(s)": [1.84], "C1–Ti(s)": [2.39], "C3–Ti(s)": [2.57], "H6–Si(s)": [1.76], "H6–Ti(s)": [1.85]}, "own_bonds_Å": {"C1–H2": 1.09, "C1–C3": 1.4, "C3–H4": 1.09, "C3–H5": 1.09}, "bader_charge_e": -1.28, "bader_charges_e": {"C1": -0.93, "H2": 0.05, "C3": -0.1, "H4": 0.04, "H5": 0.05, "H6": -0.39}, "work_function_eV": {"clean": 4.68, "with_it": 4.43}, "d_band_centre_of_the_bonded_atoms_when_clean_eV": 1.13, "largest_move_of_a_slab_atom_Å": 0.41, "wavenumbers_cm-1": "541i 121 218 284 395 555 624 764 878 965 1046 1196 1276 1403 1452 3003 3047 3083", "structure_Å": "C1 0.00 0.00 1.18; H2 -0.69 0.81 1.42; C3 1.31 0.08 1.67; H4 1.88 -0.84 1.83; H5 1.61 0.92 2.29; H6 2.46 0.23 0.36; Ti(s) 1.11 0.60 -0.84; Si(s) -0.55 -1.40 0.13; Si(s) 3.07 -0.94 -0.81"}}, "run_times": ["a search for a fragment's poses with the learned potential PET-MAD (78 atoms): 192 s on 16 vCPUs (AMD EPYC).", "a search for a step's saddles with the learned potential PET-MAD (78 atoms): 430 s on 16 vCPUs (AMD EPYC).", "rev-vdW-DF2 search for a saddle and its ends in our DFT code, with the learned potential PET-MAD choosing the steps, 2 runs (78 atoms): 434 to 588 s each on 16 vCPUs (AMD EPYC).", "rev-vdW-DF2 relaxation of a slab in our DFT code (72 atoms): 25 s on 16 vCPUs (AMD EPYC).", "rev-vdW-DF2 single point on a slab in our DFT code, with a search for lower electronic states, 3 runs (72 to 78 atoms): 15 to 363 s each on 16 vCPUs (AMD EPYC).", "r²SCAN+rVV10 single point on a slab in our DFT code, with a search for lower electronic states, 2 runs (72 to 78 atoms): 68 to 141 s each on 16 vCPUs (AMD EPYC).", "optB88-vdW single point on a slab in our DFT code, with a search for lower electronic states, 2 runs (72 to 78 atoms): 23 to 36 s each on 16 vCPUs (AMD EPYC).", "RPBE single point on a slab in our DFT code, with a search for lower electronic states, 2 runs (72 to 78 atoms): 31 to 41 s each on 16 vCPUs (AMD EPYC).", "searches for saddles and their ends with a learned potential, and not DFT (78 atoms): 13 s on one shared H100.", "rev-vdW-DF2 force constants of an adsorbate by finite differences in our DFT code (78 atoms): 696 s on 16 vCPUs (AMD EPYC)."]}